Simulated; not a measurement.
{"formula": "NaCdSe", "space_group": "P-1", "property": "refractive index and optical absorption", "method": {"name": "r²SCAN+rVV10 by independent particles, moved to HSE06's gap, without excitons, local fields, phonons or spin–orbit coupling", "program": "dft", "known_error": "In our tests on 54 crystals with direct gaps over 1.2 eV, it missed the refractive index measured below the gap by 3% on average, while Abbe numbers were about a quarter too high, and absorption near the edge was often only half the measured."}, "notes": ["The onsets share the error of HSE06's gap. In our tests on 150 semiconductors to which it gave 1 to 4 eV, HSE06 missed the measured gap by 0.3 eV on average, and was up to about 1 eV too narrow in ionic ones.", "Coordinates of k are in the reciprocal axes of the conventional cell.", "The remaining notes are on the crystal's structure and ground state.", "The gap in r²SCAN+rVV10 is typically 20 to 30% too narrow, by our tests."], "caution": "Some of these results are doubtful; see the notes after them.", "values": {"refractive_index_at_long_wavelengths": 2.59, "electronic_permittivity": 6.7, "refractive_index_at_589_nm": 3.02, "refractive_index_at_589_nm_by_polarisation": {"at 45° from a": 2.79, "at 34° from c": 2.89, "at 29° from b": 3.36}, "birefringence_at_long_wavelengths": 0.224, "birefringence_at_589_nm": 0.575, "abbe_number": null, "onset_of_direct_absorption_at_1_per_μm_eV": 2.01, "onset_above_band_gap_eV": 0.32, "onset_of_direct_absorption_at_10_per_μm_eV": 2.78, "direct_absorption_at_589_nm_per_μm": 2.4, "efficiency_of_an_ideal_solar_cell_0.5_μm_thick_by_direct_absorption_percent": 17.9}, "structure": {"cell": {"a": 4.101, "b": 5.719, "c": 6.875, "alpha": 70, "beta": 77.39, "gamma": 78.39}, "sites": [["Na", "2i", 0.1739, 0.2101, 0.1134], ["Cd", "2i", 0.368, 0.2173, 0.5492], ["Se", "2i", 0.2386, 0.6612, 0.2192]], "relaxed_in": "r²SCAN+rVV10", "starting_structure": "a calculated one from the Alexandria database"}, "ground_state": {"method": "r²SCAN+rVV10", "program": "dft", "energy_above_hull_meV_per_atom": 62, "magnetic_order": "none"}, "notes_on_the_results": {"notes": ["Every transition is moved up by 0.29 eV, which makes the least direct gap 1.99 eV, as in HSE06. The band gap in HSE06 is 1.70 eV, and without phonons nothing is absorbed between the two.", "The transition across r²SCAN+rVV10's least direct gap, at a point near k = (−0.01, 0.37, 0.19), is allowed: its Kane energy 2|p|²/m is 2.90 eV, as a mean over polarisations.", "Some polarisation reaches 1 per μm at 1.99 eV, and at 2.74 eV all of them do, a spread of 0.76 eV. The first polarisation lies at 23° from b and the last at 8° from a, 90° apart.", "Up to 9 eV, the mean ε₂, smoothed by 0.1 eV, has a peak of 10 at 4.1 eV.", "Light of 589 nm lies above the direct gap, so the index there is the real part of a complex one, which we haven't tested and which can change fast with the wavelength. The mean index rises by 0.2750 from 656 to 486 nm, for an Abbe number of 7.3, which doesn't count, since the crystal absorbs at or near those wavelengths.", "Sunlight (AM1.5G) offers 22.6 mA/cm² above the band gap of 1.70 eV, of which a film 500 nm thick on a mirror, with no reflection at its front, absorbs 14.0 by direct transitions. With only the radiative loss of a perfect absorber with that gap, a film's efficiency would be 17.9%."]}, "run_times": {"this_property": ["HSE06 single point with band energies (6 atoms, 112 k-points, bands at 5 k-points): 13 s on 16 vCPUs (AMD EPYC).", "r²SCAN+rVV10 single point with independent-particle optics (6 atoms, 120 k-points, 73 bands, k·p interpolation between the k-points): 48 s on 4 vCPUs (Intel Xeon).", "r²SCAN+rVV10 single point with independent-particle optics (6 atoms, 120 k-points, 1 k-point for the optics, 12 empty bands): 31 s on 4 vCPUs (Intel Xeon).", "Together these used 8.7 vCPU-minutes."]}}